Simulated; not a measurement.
{"formula": "Cr23C6", "space_group": "Fm-3m", "property": "relaxed structure and ground state", "method": {"name": "RPBE", "program": "dft", "in_general": "The crystal is relaxed with density functional theory in a plane-wave PAW code, using RPBE, a GGA functional, with spin. DFT starts from a learned potential's guess (PET-MAD or PET-OMat) where that lies near the starting structure, and from the starting structure too where the guess goes far. A few collinear magnetic orders are tried wherever a moment survives, and the relaxation keeps the starting symmetry unless such an order lowers it. All this is at 0 K, for perfectly ordered crystals, without zero-point energy, spin–orbit coupling, a Hubbard U or long-range dispersion forces."}, "values": {"volume_Å3_per_atom": 10.29, "density_g_per_cm3": 7.05, "formation_energy_eV_per_atom": -0.04, "band_gap_eV": 0.0, "magnetic_order": "none"}, "structure": {"cell": {"a": 10.608}, "sites": [["Cr", "4a", 0, 0, 0], ["Cr", "8c", 0.25, 0.25, 0.25], ["Cr", "32f", 0.3814, 0.3814, 0.3814], ["Cr", "48h", 0, 0.1697, 0.1697], ["C", "24e", 0.2768, 0, 0]], "relaxed_in": "RPBE", "starting_structure": "a measured one from the Crystallography Open Database", "before_relaxation": {"space_group": "Fm-3m", "cell": {"a": 10.65}, "sites": [["Cr", "4a", 0, 0, 0], ["Cr", "8c", 0.25, 0.25, 0.25], ["Cr", "32f", 0.3809, 0.3809, 0.3809], ["Cr", "48h", 0, 0.1699, 0.1699], ["C", "24e", 0.2765, 0, 0]]}}, "measured": ["Measured at an unlisted temperature: a = 10.650 Å (Bowman et al., Acta Crystallographica B 28, 3102, 1972; COD 2107332). The relaxed volume is 1.2% smaller. In the measured cell, the relaxed fractional coordinates put every atom within 0.01 Å of its measured place."], "notes_on_the_results": {"notes": ["Relaxed Cr₂₃C₆: space group Fm-3m, 29 atoms in the primitive cell, 10.29 Å³ per atom, 7.05 g/cm³", "Neighbours: Cr1 has 12 Cr at 2.55 Å [cuboctahedron]. Cr2 has 16 Cr (4 at 2.41 and 12 at 2.91 Å). Cr3 has 3 C at 2.10 Å and 10 Cr (1 at 2.41, 3 at 2.52 and 6 at 2.63 Å). Cr4 has 2 C at 2.13 Å (155° apart) and 12 Cr at 2.41 to 2.91 Å. C has 8 Cr (4 at 2.10 and 4 at 2.13 Å) [CCr₈ square antiprism].", "Formation energy: −0.040 eV per atom, from antiferromagnetic bcc Cr (space group Im-3m) and graphite (space group P6_3/mmc).", "Magnetism: no moments. No lower state came from starting with parallel or opposed spins.", "Band gap (RPBE): none, so it is a metal. The density of states at the Fermi level, averaged over about 0.1 eV, is 0.72 per eV per atom."]}, "run_times": {"this_calculation": ["The learned potential PET-OMat, first guess at the structure, which DFT may not use (29 atoms): 7 s on 4 vCPUs (Intel Xeon).", "RPBE single point, 17 runs (29 atoms): from 9 s (5×5×5 k-mesh, light settings) to 43 s (5×5×5 k-mesh, spin-polarised, light settings) on 4 vCPUs (AMD EPYC), summing to 7.0 min.", "RPBE single point, 6 runs (spin-polarised, light settings): from 24 s (58 atoms, 64 k-points) to 3.1 min (29 atoms, 5×5×5 k-mesh) on 16 vCPUs, summing to 12 min.", "RPBE relaxation, 5 runs (29 atoms, 5×5×5 k-mesh): from 14 s (6 steps) to 4.2 min (spin-polarised, 9 steps) on 16 vCPUs (AMD EPYC), summing to 6.7 min.", "RPBE single point, 3 runs (29 atoms, 5×5×5 k-mesh, spin-polarised, light settings): 35 to 68 s each on 4 vCPUs (AMD EPYC), summing to 2.4 min.", "RPBE single point, 2 runs (29 atoms, 5×5×5 k-mesh, spin-polarised, light settings): 71 s to 3.8 min each on 16 vCPUs (AMD EPYC).", "RPBE single point with band energies (29 atoms, 6×6×6 k-mesh, bands at 47 k-points): 13 s on 16 vCPUs (Intel Xeon).", "Together these used 7.0 vCPU-hours."]}}